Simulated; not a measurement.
{"material": "amorphous Si₅₆B₂₉Al₁₅ oxynitride with 30% N", "family": "silicate glasses and oxynitrides", "design": {"base": "Si", "second": "B", "second_percent": 29, "third": "Al", "third_percent": 15, "fourth": null, "fourth_percent": 0, "nitrogen": 30}, "nominal_atomic_percent": {"Al": 5.89, "B": 11.38, "N": 18.23, "O": 42.53, "Si": 21.98}, "method": "One cell of this glass, which learned potentials quenched from the melt and DFT then relaxed. One cell's values scatter about the glass's. Springs kept the hot anions from pairing. So fast a quench leaves more disorder than a real glass has, and the composition may really crystallise or unmix. VASP then calculated the cells in r²SCAN+rVV10 at one k-point, without spin. A cell counts as relaxed if no force is over 0.15 eV/Å. A learned potential proposes how the ions follow a strain or a field, and directions in which it slides are pinned. That can leave one cell's modulus a fifth too high. The moduli are Voigt's averages, an upper bound. Neighbours are counted within 1.32 times the cation's usual distance to its three nearest anions, and their means are over the cations. The mean bond length averages each kind of bond's median. The formation energy is from the elements' crystals and molecules, whose runs had their own cutoff and k-meshes, with no correction. The electrons' responses are plain r²SCAN's. The spectrum is of independent electrons on a finer mesh, with the empty bands raised by HSE06's shift. Tauc's line is fitted where α is 30,000 to 200,000 per cm, and no gap is given where it ends well below the cells' lowest transitions. The index is at 633 nm, from ε∞ in a finite field, with that spectrum's dispersion.", "check_against_measurements": {"summary": "Against measurements on dense films and bulk glasses of oxides and oxynitrides, this method's mean error, and its root-mean-square error in a change, were: density 1% low and 5% (45 cases); Young's modulus 18% low and 21% (29 cases); index 1% high and 3% (34 cases); dielectric constant κ 3% low and 37% (76 cases); Tauc gap 13% low and 23% (31 cases, and 1 with no value). Over amorphous materials of all sorts, they were 1% high and 2% for 50 bond lengths, and 1% high and 13% for 53 coordination numbers. No formation energy or thermal conductivity was compared.", "properties": {"density": {"bar": "met", "least_change_taken_as_resolved": "12%"}, "Young's modulus": {"bar": "missed, with an error in a change of 21% (23% among films), against a bar of 11% and 64% for predicting no change", "least_change_taken_as_resolved": "26%"}, "refractive index": {"bar": "missed, with an error in a change of 4.1% among films, against a bar of 3.5% and 19% for predicting no change", "least_change_taken_as_resolved": "7%"}, "dielectric constant κ": {"bar": "missed, with an error in a change of 37% (45% among films), against a bar of 15% and 90% for predicting no change", "least_change_taken_as_resolved": "57%"}, "Tauc gap": {"bar": "missed, with an error in a change of 23%, against a bar of 9% and 39% for predicting no change", "least_change_taken_as_resolved": "26%"}, "mean bond length": {"bar": "missed, with an error in a change of 2.7% among films, against a bar of 2% and 22% for predicting no change", "least_change_taken_as_resolved": "4%"}, "mean coordination number": {"bar": "missed, with an error in a change of 13% (15% among films), against a bar of 10% and 69% for predicting no change", "least_change_taken_as_resolved": "17%"}}}, "caution": "Some of these results are doubtful; see the notes after them.", "atoms_in_the_cell": {"Al": 6, "B": 12, "N": 18, "O": 44, "Si": 22}, "density_g_per_cm3": 2.369, "youngs_modulus_gpa": 96.369, "mean_coordination": 3.7, "mean_bond_length_angstrom": 1.622, "formation_energy_ev_per_atom": -2.253, "static_dielectric_constant": 5.025, "refractive_index": 1.62, "tauc_gap_ev": 5.758, "bulk_modulus_gpa": 65.871, "shear_modulus_gpa": 38.358, "electronic_dielectric_constant": 2.581, "hse06_gap_between_levels_at_gamma_ev": 5.486, "failures": [], "structure_from_the_learned_potential": {"cubic_cell_side_angstrom": 10.943, "positions_angstrom": {"Al": [[1.982, 0.491, 9.0], [8.58, 7.963, 0.455], [2.091, 4.762, 5.643], [6.574, 4.371, 8.406], [4.903, 9.502, 10.072], [4.259, 10.006, 1.873]], "B": [[10.744, 6.369, 5.109], [9.863, 3.423, 1.563], [4.282, 8.955, 4.15], [7.251, 1.111, 4.975], [4.684, 6.337, 9.115], [6.861, 10.069, 1.079], [8.895, 2.285, 3.422], [5.413, 10.059, 7.644], [4.667, 4.014, 6.46], [10.699, 3.031, 5.135], [4.523, 4.266, 4.179], [5.707, 0.724, 0.96]], "N": [[4.17, 8.688, 0.612], [1.779, 10.416, 7.434], [2.746, 7.694, 7.201], [3.873, 7.66, 4.725], [6.104, 4.61, 1.552], [1.202, 3.227, 5.459], [5.875, 9.053, 8.563], [10.491, 2.915, 0.357], [1.263, 6.281, 5.305], [3.912, 4.534, 5.481], [4.328, 3.44, 0.333], [3.454, 6.603, 9.594], [5.354, 3.297, 7.34], [5.866, 6.138, 8.588], [9.7, 6.199, 6.163], [10.568, 4.15, 8.382], [1.2, 0.59, 5.008], [10.217, 2.215, 4.058]], "O": [[2.076, 2.173, 1.018], [1.567, 3.763, 9.778], [2.194, 4.965, 7.582], [6.438, 1.87, 0.904], [5.638, 0.489, 7.792], [3.641, 6.047, 1.245], [10.258, 10.052, 6.381], [3.57, 9.838, 3.428], [7.942, 9.399, 1.22], [5.911, 6.507, 3.282], [3.32, 1.463, 9.623], [6.176, 10.609, 10.847], [7.736, 1.851, 3.947], [8.593, 8.484, 5.152], [10.702, 5.591, 10.766], [0.829, 6.934, 8.922], [3.569, 1.639, 6.174], [3.758, 4.266, 3.055], [10.266, 4.584, 2.143], [0.312, 0.737, 2.053], [1.444, 8.898, 5.187], [1.561, 2.094, 7.687], [3.329, 9.775, 9.209], [8.018, 4.658, 7.565], [6.721, 6.832, 5.695], [7.352, 7.565, 10.243], [10.338, 6.587, 3.823], [8.169, 5.075, 3.539], [0.774, 0.627, 10.265], [8.07, 7.662, 7.691], [1.625, 7.478, 0.408], [6.814, 3.654, 9.942], [5.871, 4.097, 4.178], [6.015, 1.466, 5.416], [10.123, 8.185, 10.636], [9.744, 3.606, 5.897], [9.944, 10.448, 3.859], [4.391, 9.758, 6.751], [8.781, 6.78, 1.684], [5.689, 8.967, 4.209], [8.849, 2.684, 2.122], [7.911, 0.056, 5.532], [4.241, 0.758, 1.014], [6.032, 10.67, 2.067]], "Si": [[4.348, 4.646, 1.551], [9.525, 4.697, 7.088], [0.303, 7.105, 10.469], [6.852, 7.68, 8.747], [6.084, 3.354, 0.374], [8.284, 7.238, 6.149], [5.628, 7.376, 4.612], [3.233, 7.312, 0.331], [0.899, 10.174, 6.026], [5.117, 1.625, 6.734], [2.247, 6.552, 8.317], [10.923, 4.125, 10.153], [1.253, 3.652, 8.183], [0.619, 1.534, 0.643], [3.069, 9.337, 7.643], [9.141, 9.996, 5.202], [6.637, 5.063, 3.083], [1.948, 1.779, 6.0], [9.4, 5.82, 2.756], [0.057, 0.752, 3.668], [2.337, 7.582, 5.497], [3.419, 2.034, 0.163]]}}, "structure_relaxed_by_dft": {"cubic_cell_side_angstrom": 10.936, "positions_angstrom": {"Al": [[1.995, 0.481, 8.986], [8.57, 7.958, 0.45], [2.091, 4.743, 5.648], [6.58, 4.364, 8.412], [4.89, 9.504, 10.066], [4.247, 10.018, 1.877]], "B": [[10.739, 6.374, 5.112], [9.869, 3.425, 1.557], [4.27, 8.961, 4.148], [7.232, 1.114, 4.967], [4.679, 6.328, 9.115], [6.859, 10.06, 1.085], [8.889, 2.295, 3.428], [5.414, 10.051, 7.639], [4.664, 4.015, 6.465], [10.683, 3.025, 5.143], [4.528, 4.251, 4.178], [5.7, 0.729, 0.965]], "N": [[4.167, 8.689, 0.618], [1.779, 10.406, 7.416], [2.754, 7.684, 7.187], [3.872, 7.658, 4.717], [6.106, 4.611, 1.558], [1.184, 3.21, 5.508], [5.863, 9.043, 8.564], [10.495, 2.917, 0.347], [1.262, 6.262, 5.306], [3.905, 4.513, 5.475], [4.335, 3.439, 0.328], [3.453, 6.607, 9.599], [5.35, 3.299, 7.351], [5.858, 6.127, 8.577], [9.698, 6.214, 6.166], [10.571, 4.141, 8.364], [1.198, 0.58, 4.996], [10.212, 2.21, 4.067]], "O": [[2.074, 2.174, 1.013], [1.579, 3.755, 9.759], [2.212, 4.957, 7.582], [6.436, 1.869, 0.918], [5.626, 0.49, 7.799], [3.641, 6.043, 1.263], [10.24, 10.054, 6.37], [3.553, 9.846, 3.428], [7.946, 9.396, 1.223], [5.92, 6.516, 3.274], [3.331, 1.465, 9.605], [6.166, 10.595, 10.847], [7.725, 1.869, 3.952], [8.583, 8.475, 5.139], [10.693, 5.585, 10.745], [0.838, 6.935, 8.909], [3.565, 1.631, 6.182], [3.763, 4.232, 3.049], [10.279, 4.585, 2.145], [0.308, 0.741, 2.044], [1.428, 8.876, 5.182], [1.572, 2.064, 7.702], [3.327, 9.788, 9.194], [8.015, 4.68, 7.569], [6.706, 6.836, 5.698], [7.333, 7.547, 10.247], [10.336, 6.592, 3.826], [8.181, 5.076, 3.541], [0.792, 0.615, 10.257], [8.062, 7.664, 7.69], [1.618, 7.464, 0.41], [6.833, 3.647, 9.946], [5.881, 4.115, 4.188], [5.997, 1.469, 5.416], [10.104, 8.178, 10.607], [9.726, 3.633, 5.878], [9.924, 10.444, 3.846], [4.392, 9.754, 6.739], [8.786, 6.772, 1.673], [5.684, 8.979, 4.208], [8.857, 2.69, 2.123], [7.885, 0.047, 5.515], [4.23, 0.761, 1.011], [6.021, 10.659, 2.075]], "Si": [[4.349, 4.638, 1.551], [9.519, 4.707, 7.083], [0.299, 7.101, 10.452], [6.839, 7.67, 8.743], [6.094, 3.358, 0.383], [8.274, 7.234, 6.147], [5.625, 7.382, 4.604], [3.229, 7.306, 0.345], [0.889, 10.16, 6.015], [5.113, 1.632, 6.743], [2.257, 6.548, 8.31], [10.925, 4.121, 10.132], [1.258, 3.637, 8.159], [0.616, 1.532, 0.633], [3.067, 9.329, 7.626], [9.122, 9.988, 5.19], [6.648, 5.069, 3.086], [1.943, 1.749, 6.014], [9.411, 5.823, 2.754], [0.053, 0.749, 3.659], [2.333, 7.566, 5.483], [3.416, 2.04, 0.153]]}}, "notes_on_the_results": {"known_limit": "Over the 6 cells of amorphous Si₅₆B₂₉Al₁₅ oxynitride with 30% N, 9 of the 69 B atoms have only two neighbours. The learned potential's fast quench often leaves such atoms, so boron's coordination here, and the properties that depend on it, needn't be a real glass's."}, "run_times": ["melt and quench on the learned potential PET-MAD-S 1.6 (with VASP's single points, to correct its pressure), 6 runs (99 to 102 atoms): 7,046 to 8,603 s each on 4 vCPUs (AMD EPYC).", "r²SCAN+rVV10 relaxation in VASP, 6 runs (99 to 102 atoms): 215 to 395 s each on 16 vCPUs (AMD EPYC, Intel Xeon).", "r²SCAN response to a field in VASP, 4 runs (99 to 102 atoms): 615 to 1,383 s each on 16 vCPUs (AMD EPYC).", "r²SCAN+rVV10 force constants in VASP, 4 runs (99 to 102 atoms): 295 to 563 s each on 16 vCPUs (AMD EPYC, Intel Xeon).", "r²SCAN+rVV10 elastic constants in VASP, 6 runs (99 to 102 atoms): 548 to 1,250 s each on 16 vCPUs (AMD EPYC, Intel Xeon).", "HSE06 levels in VASP, 4 runs (99 to 102 atoms): 81 to 161 s each on 16 vCPUs (AMD EPYC, Intel Xeon).", "r²SCAN optical spectrum in VASP, 4 runs (99 to 102 atoms): 280 to 546 s each on 16 vCPUs (AMD EPYC, Intel Xeon).", "r²SCAN response to a field in VASP (again, by damped steps, as the Born charges had missed their sum rule) (102 atoms): 1,957 s on 16 vCPUs (AMD EPYC)."]}